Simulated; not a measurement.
{"formula": "YAl3O6", "space_group": "C2/c", "property": "elastic stiffness", "method": {"name": "r²SCAN, from the stresses under strains of about 1% with the atoms relaxed, at 0 K", "program": "dft", "known_error": "In our tests of r²SCAN on semiconductors and insulators without moments, the bulk modulus was typically 6% from the measured one (167 crystals), and the shear modulus 4%, mostly too high (57)."}, "notes": ["The constants are the independent ones, in Voigt's notation, with x along a and y in the plane of a and b.", "The first three moduli are a polycrystal's, as Hill's means of Reuss's and Voigt's bounds, and they give the sound speeds and the Debye temperature. The hydrostatic bulk modulus is a single crystal's, in the limit of zero pressure. The minimum conductivity is Cahill's estimate of what vibrations alone would carry in the same solid fully disordered, at high temperature, and isn't the crystal's.", "An elastically stable crystal can still have unstable vibrations.", "The remaining notes are on the crystal's structure and ground state.", "The gap in r²SCAN is typically 20 to 30% too narrow, by our tests."], "caution": "The crystal's structure or ground state is in some doubt; see the notes after the results.", "structure": {"cell": {"a": 9.83, "b": 8.524, "c": 5.253, "beta": 104.29}, "sites": [["Y", "4e", 0, 0.1819, 0.25], ["Al", "4e", 0, 0.5869, 0.25], ["Al", "8f", 0.2141, 0.1011, 0.7844], ["O", "8f", 0.1015, 0.4113, 0.1199], ["O", "8f", 0.1255, 0.2711, 0.6566], ["O", "8f", 0.1399, -0.0329, 0.5326]], "relaxed_in": "r²SCAN", "starting_structure": "a calculated one from the Alexandria database"}, "values": {"bulk_modulus_GPa": 171, "shear_modulus_GPa": 90.0, "young_modulus_GPa": 230, "poisson_ratio": 0.28, "elastically_stable": true, "elastic_constants_GPa": {"C11": 304, "C12": 112, "C13": 112, "C22": 275, "C23": 103, "C33": 313, "C44": 113, "C55": 72.4, "C66": 88.0, "C15": 23.2, "C25": 14.0, "C35": -9.1, "C46": 17.0}, "density_g_per_cm3": 4.14, "hydrostatic_bulk_modulus_GPa": 170, "bulk_modulus_bounds_GPa": [170, 172], "shear_modulus_bounds_GPa": [87.6, 92.3], "universal_anisotropy_index": 0.28, "bulk_over_shear_modulus": 1.9, "young_moduli_along_x_y_z_GPa": [235, 218, 250], "linear_compressibilities_along_x_y_z_per_TPa": [1.88, 2.25, 1.76], "longitudinal_sound_speed_km_per_s": 8.38, "transverse_sound_speed_km_per_s": 4.66, "mean_sound_speed_km_per_s": 5.19, "debye_temperature_K": 702, "minimum_lattice_thermal_conductivity_W_per_m_K": 2.0}, "ground_state": {"method": "r²SCAN", "program": "dft", "energy_above_hull_meV_per_atom": 42, "magnetic_order": "none"}, "notes_on_the_results": {"notes": ["The remaining notes are on the crystal's structure and ground state.", "The crystal's relaxation moved far from the starting structure."]}, "run_times": {"this_property": ["r²SCAN relaxation in a fixed cell for the elastic constants, 9 runs (20 atoms, 90 k-points): from 9 s (3 steps) to 31 s (5 steps) on 16 vCPUs, summing to 2.5 min."]}}